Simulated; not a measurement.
{"formula": "RbTcHCl6", "space_group": "P1", "property": "band gap", "method": {"name": "HSE06, without phonons or spin–orbit coupling", "program": "dft", "known_error": "In our one test on a magnet of a 4d or 5d metal HSE06's gap was about 2 eV wider than the measured one, and in 44 magnetic insulators of 3d metals it missed by 0.7 eV on average."}, "notes": ["Whether the gap is direct is judged in the zone of the magnetic cell, which is twice as large as the crystal's primitive cell and folds its bands.", "Excitations within a partly filled d shell can absorb light far below this gap.", "The remaining notes are on the crystal's structure and ground state.", "r²SCAN+rVV10 can choose the wrong magnetic order, or give one to a crystal that really has none."], "values": {"band_gap_eV": 2.87, "gap_type": "indirect", "least_direct_gap_eV": 2.93}, "structure": {"cell": {"a": 6.049, "b": 5.974, "c": 6.274, "alpha": 77.72, "beta": 77.02, "gamma": 93.93}, "sites": [["Rb", "1a", 0, 0, 0], ["Tc", "1a", 0.4894, 0.4922, 0.4995], ["H", "1a", 0.9818, 0.5163, 0.5091], ["Cl", "1a", 0.1544, 0.308, 0.4462], ["Cl", "1a", 0.2772, 0.5628, 0.8337], ["Cl", "1a", 0.4267, 0.8457, 0.2938], ["Cl", "1a", 0.5669, 0.146, 0.7077], ["Cl", "1a", 0.7157, 0.4301, 0.1684], ["Cl", "1a", 0.8368, 0.6878, 0.5585]], "relaxed_in": "r²SCAN+rVV10", "starting_structure": "a calculated one from the Alexandria database"}, "ground_state": {"method": "r²SCAN+rVV10", "program": "dft", "energy_above_hull_meV_per_atom": 40, "band_gap_eV": 1.74, "magnetic_order": "antiferromagnetic"}, "run_times": {"this_property": ["HSE06 single point with band energies (18 atoms, 3×3×3 k-mesh, bands at 7 k-points, spin-polarised): 33 s on 32 vCPUs (Intel Xeon)."]}}